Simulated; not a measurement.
{"formula": "CaTi4S8", "space_group": "C2/m", "property": "magnetic moments under pressure", "method": {"name": "r²SCAN, from cells of slightly less and more volume with the shape and atoms relaxed, at 0 K", "program": "dft", "known_error": "In our tests of r²SCAN on three strongly magnetic metals, the net moment's fall with pressure was within 12% of the measured one in two of them, but three times too small in YFe₂, and in 29 crystals whose d ln m/d ln V was 1 or more, another meta-GGA found no magnetic order in half, and typically differed by a factor of two in the rest."}, "caution": "The crystal's structure or ground state is in some doubt; see the notes after the results.", "structure": {"cell": {"a": 11.896, "b": 6.867, "c": 9.013, "beta": 130.55}, "sites": [["Ca", "2a", 0, 0, 0], ["Ti", "4h", 0, 0.2576, 0.5], ["Ti", "4i", 0.2571, 0, 0.509], ["S", "4i", 0.0162, 0, 0.7026], ["S", "4i", 0.4785, 0, 0.2885], ["S", "8j", 0.2302, 0.2487, 0.2898]], "relaxed_in": "r²SCAN", "starting_structure": "a calculated one from the Alexandria database"}, "values": {"log_moment_slope_with_log_volume": null, "hydrostatic_bulk_modulus_GPa": 45.3}, "ground_state": {"method": "r²SCAN", "program": "dft", "energy_above_hull_meV_per_atom": 6, "magnetic_order": "ferrimagnetic", "kind_of_order_is_decided_in_this_method": false}, "notes_on_the_results": {"notes": ["With 2% less and more volume (steps of 0.02 in ln V), and the shape and atoms relaxed, in the same magnetic order, the pressure changes by +0.95 and −0.86 GPa, which is a bulk modulus of 45.3 GPa. Each 1% of volume changes a by 0.21%, b by 0.21% and c by 0.44%, and the angles too.", "The moments are too weak for a slope, at 0.000 μB per atom. From the squeezed cell to the stretched one, the integral of the spin density's size is 0.000, 0.000 and 0.016 μB per atom.", "The remaining notes are on the crystal's structure and ground state.", "The crystal lies 6 meV per atom above another structure of this formula, one from the Materials Project in space group R-3m.", "The magnetic order is undecided, since the lowest states are too close to rank with confidence. DFT often gives a metal weak moments that the real one lacks, so this one's may not be real."]}, "run_times": {"this_property": ["r²SCAN relaxation in a fixed cell, 11 runs (13 atoms, 294 k-points, spin-polarised): from 39 s (3 steps) to 1.7 min (5 steps) on 16 vCPUs (AMD EPYC), summing to 13 min."]}}